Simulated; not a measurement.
{"formula": "Sr3Fe2O7", "space_group": "I4/mmm", "property": "surface energy and work function", "of": {"face": "(1 0 1)", "termination": "half a plane of O, with FeO at 0.36 Å, O at 0.72 Å and Sr at 1.19 Å beneath it as cut"}, "method": {"name": "r²SCAN on a slab", "program": "dft", "known_error": "In our r²SCAN tests on four faces of Fe and Ni, work functions were 0.25 to 1.0 eV too low, and Fe's mean surface energy matched measurement; other magnets' are untested."}, "notes": ["The slab was started in the crystal's magnetic order, and no other was tried at the face.", "The surface stress is rough: in our test on one face of a metal, it went from 0.8 to 1.9 N/m with the mesh and the thickness.", "The moments are sizes, for each element's outermost atoms, however deep those lie. Each is within a sphere whose radius is about 0.4 of its atom's shortest bond, so a change in that bond at the face changes the value by that alone.", "The cut leaves half of one plane on each side, and a face that ends in a whole plane can have very different values.", "The cut breaks 25.5 Sr–O (2.60 to 2.71 Å) and 7.7 Fe–O (1.91 to 1.94 Å) bonds per nm², for the two new faces together.", "The slab's atoms weren't shaken in DFT, so any distortion that orders the orbitals at the face may have been missed. In our tests with a U on six faces whose ions have a choice of orbitals, shaking lowered two surface energies, by 12 and 23%.", "The slab is bare and stoichiometric. A learned potential (PET-OMat) chose its cut and starting positions, from which r²SCAN relaxed it. A reconstruction may have been missed, and no other thickness was tried.", "The remaining notes are on the crystal's structure and ground state.", "Without a U, r²SCAN can turn an insulating oxide or halide with moments into a metal.", "r²SCAN can give a metal moments that are too large, or that the real one lacks, and can choose the wrong order."], "caution": "Some of these results are doubtful; see the notes after them.", "structure": {"cell": {"a": 3.824, "c": 20.13}, "sites": [["Sr", "2a", 0, 0, 0], ["Sr", "4e", 0, 0, 0.183], ["Fe", "4e", 0, 0, 0.4034], ["O", "2b", 0, 0, 0.5], ["O", "4e", 0, 0, 0.3076], ["O", "8g", 0, 0.5, 0.0952]], "relaxed_in": "r²SCAN", "starting_structure": "a calculated one from the Materials Project", "slab": {"atoms": 72, "thickness_A": 11.3, "surface_cell": {"a": 3.82, "b": 20.49, "gamma": 90.0}}}, "values": {"surface_energy_J_per_m2": 1.14, "work_function_eV": 4.63, "tensile_surface_stress_averaged_over_directions_N_per_m": 1.0, "outer_atoms_move_out_from_slab_middle_A": {"O": -0.02}, "moment_within_spheres_of_topmost_atoms_μB": {"Fe": {"least": 2.76, "greatest": 3.53}}, "their_moment_within_spheres_in_the_crystal_μB": {"Fe": 3.16}}, "ground_state": {"method": "r²SCAN", "program": "dft", "energy_above_hull_meV_per_atom": 0, "magnetic_order": "antiferromagnetic", "kind_of_order_is_decided_in_this_method": false}, "notes_on_the_results": {"notes": ["In r²SCAN+U (U = 2.5 eV on Fe) the crystal is a metal. Here it's relaxed and cut without the U, which our slabs keep only for closed shells, or for magnets with a clear gap. The slab's d or f electrons may still have settled in other orbitals than the crystal's, which isn't checked directly.", "Another cut of this face gives 1.16 J/m², as the mean of its two sides.", "The remaining notes are on the crystal's structure and ground state.", "The magnetic order is undecided, since the lowest states are too close to rank with confidence."]}, "run_times": {"this_property": ["The learned potential PET-OMat, first guess at the structure, which DFT may not use (24 atoms): 13 s on 4 vCPUs (AMD EPYC).", "The learned potential PET-OMat, screening and relaxations of candidate slabs, 4 runs: from 52 s (at most 96 atoms, 1 face) to 3.4 min (at most 161 atoms, 5 faces) on 16 vCPUs, summing to 8.0 min.", "r²SCAN relaxation in a fixed cell, 4 runs (spin-polarised, cell with vacuum): from 39 s (24 atoms, 100 k-points, 6 steps) to 13 min (96 atoms, 20 k-points, 7 steps) on 16 vCPUs (AMD EPYC), summing to 26 min.", "r²SCAN relaxation in a fixed cell (96 atoms, 20 k-points, spin-polarised, cell with vacuum, 13 steps): 22 min on 32 vCPUs (AMD EPYC).", "r²SCAN single point, 7 runs (spin-polarised): from 30 s (24 atoms, 225 k-points, cell with vacuum) to 9.6 min (96 atoms, 45 k-points, cell with vacuum) on 16 vCPUs (AMD EPYC), summing to 23 min.", "r²SCAN single point (96 atoms, 45 k-points, spin-polarised, cell with vacuum): 11 min on 32 vCPUs (AMD EPYC).", "Together these used 33 vCPU-hours.", "These runs were for 5 cuts of its faces together."]}}